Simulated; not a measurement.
{"formula": "Cs2NaAgF6", "space_group": "Fm-3m", "property": "band gap", "method": {"name": "HSE06, without phonons or spin–orbit coupling", "program": "dft", "known_error": "We have no test on such magnets, and in our tests on 44 magnetic insulators of 3d metals HSE06 missed the measured gap by 0.7 eV on average."}, "notes": ["Whether the gap is direct is judged in the zone of the magnetic cell, which is twice as large as the crystal's primitive cell and folds its bands.", "The remaining notes are on the crystal's structure and ground state.", "r²SCAN can choose the wrong magnetic order, or give one to a crystal that really has none."], "values": {"band_gap_eV": 2.82, "gap_type": "indirect", "least_direct_gap_eV": 2.87}, "structure": {"cell": {"a": 8.846}, "sites": [["Cs", "8c", 0.25, 0.25, 0.25], ["Na", "4a", 0, 0, 0], ["Ag", "4b", 0.5, 0.5, 0.5], ["F", "24e", 0.2635, 0, 0]], "relaxed_in": "r²SCAN", "starting_structure": "a calculated one from the Open Quantum Materials Database"}, "ground_state": {"method": "r²SCAN", "program": "dft", "energy_above_hull_meV_per_atom": 0, "band_gap_eV": 1.3, "magnetic_order": "antiferromagnetic"}, "run_times": {"this_property": ["HSE06 single point (20 atoms, 32 k-points, spin-polarised): 30 s on 16 vCPUs (Intel Xeon)."]}}